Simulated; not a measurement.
{"formula": "Sr2TiIrO6", "space_group": "C2/m", "property": "lattice thermal conductivity", "of": {"temperature_K": 600}, "method": {"name": "the phonons' Boltzmann equation with three-phonon, four-phonon and isotope scattering but none by electrons or spins, and wave-like tunnelling between branches, on forces from r²SCAN", "program": "The DFT code, phono3py 4.13 and FourPhonon 1.3, with our own scripts for the force constants", "known_error": "In our test on six metals, against the lattice's part in published calculations that have the electrons' scattering, three came within 15% and three were about 2 to 4 times too high, and four carbides and nitrides that we checked for their high values were 4 to 9 times too high."}, "notes": ["The crystal is taken as perfectly ordered, and any mixing of its elements on one kind of site, as in a solid solution, would usually lower the conductivity, and greatly if their masses differ widely.", "The conductivity is a mean over directions, for the perfect lattice as it is at 0 K, whether or not that survives to this temperature.", "The force constants were fitted to the forces in 130 randomly displaced supercells, without the long-range forces of Born charges, which need a gap.", "The forces are those of the ferromagnetic state that was calculated, at 0 K. Heat that the spins carry is left out, and so is their scattering of phonons. That scattering would lower the lattice's part, above all where the spins are disordered.", "In r²SCAN the crystal has no gap, or one of under 0.1 eV. Heat that electrons carry, which is most of a good metal's, is left out, and so is their scattering of phonons. In our test, InAs, InSb and black phosphorus, whose calculated gaps are under 0.1 eV, came within 13% of their measured conductivities. Cu, TiC and θ-TaN came within 15% of the lattice's part in published calculations that have that scattering, but W was 4 times as high. Al was about 2 to 3.5 times as high as published even without it. TiN, HfN, TaC and NbC, which were checked for their high values, were 4 to 9 times as high as published lattice parts.", "The strongest bonds set the cubic forces' share, which says little of a loosely held atom.", "The carriers' medians are weighted by the heat that each mode carries, and that of the free path needn't be the product of the other two. These medians follow whichever modes still carry the heat, so more scattering can raise them.", "Branches are counted from the lowest at each wavevector.", "The phonons' mesh has 810 wavevectors, and a listed mode's share of the heat is that of all its equivalent wavevectors together. The modes nearest Γ also stand for the longer waves that the mesh misses, so their shares, and those of the lowest frequencies, depend on the mesh. The four-phonon rates are sampled at random, so the lifetime and share of a mode that is scattered mostly that way can be far off.", "Tunnelling between branches is in the conductivity, and is left out of the shares of the heat and of the medians.", "An element's sites are numbered in the order in which the structure lists them.", "The heat capacity and the diffusivity too are the vibrations' alone.", "The supercells' electrons are smeared by 0.2 eV, which weakens any anomaly that comes from the Fermi surface.", "Wavevectors q are in the reciprocal axes of the conventional cell.", "The values leave out spin–orbit coupling.", "The remaining notes are on the crystal's structure and ground state.", "Without a U, r²SCAN can turn an insulating oxide or halide with moments into a metal.", "r²SCAN can give a metal moments that are too large, or that the real one lacks, and can choose the wrong order."], "caution": "Some of these results are doubtful; see the notes after them.", "structure": {"cell": {"a": 9.602, "b": 5.538, "c": 5.563, "beta": 125.4}, "sites": [["Sr", "4i", 0.2498, 0, 0.7505], ["Ti", "2a", 0, 0, 0], ["Ir", "2d", 0, 0.5, 0.5], ["O", "4i", 0.2474, 0, 0.2802], ["O", "8j", 0.0167, 0.2477, 0.7695]], "relaxed_in": "r²SCAN", "starting_structure": "a calculated one, made by putting other elements into a structure from the Materials Project or the Crystallography Open Database and relaxing it with the learned potential PET-OMat"}, "values": {"conductivity_W_per_m_K": 2.3, "conductivity_by_axis_W_per_m_K": {"a": 2.3, "b": 2.4, "c": 2.4}, "principal_conductivities_W_per_m_K": [2.2, 2.4, 2.4], "isotopically_pure_conductivity_W_per_m_K": 2.3, "conductivity_in_100_nm_grains_W_per_m_K": 2.2, "conductivity_by_axis_within_one_100_nm_grain_W_per_m_K": {"a": 2.1, "b": 2.3, "c": 2.2}, "frequency_below_which_heat_is_carried_in_100_nm_grains_cm-1": {"50%": 99, "90%": 294}, "percent_of_heat_by_the_lowest_three_branches_in_100_nm_grains": 49, "lattice_thermal_diffusivity_mm2_per_s": 0.72, "isochoric_heat_capacity_MJ_per_m3_K": 3.23, "heat_carriers": {"median_free_path_nm": 2.2, "median_speed_km_per_s": 3.1, "median_lifetime_ps": 0.92, "percent_of_heat_capacity_that_carries_half_the_heat": 3.6}, "frequency_below_which_heat_is_carried_cm-1": {"50%": 92, "90%": 286}, "percent_of_heat_by_frequency_cm-1": {"0 to 50": 16, "50 to 100": 38, "100 to 150": 12, "150 to 200": 15, "200 to 250": 6, "250 to 300": 4, "300 to 350": 3, "350 to 400": 2, "over 400": 3}, "percent_of_heat_by_branch": {"1": 20, "2": 22, "3": 11, "4": 4, "5": 2, "6": 1, "7 to 30": 40}, "modes_that_carry_the_most_heat": [{"branch": 3, "at": "q = (1/5, 0, −1/9)", "equivalent_wavevectors": 2, "frequency_cm-1": 50, "speed_km_per_s": 6.3, "lifetime_ps": 7.0, "percent_of_heat": 2.6}, {"branch": 3, "at": "q = (0, 0, 1/9)", "equivalent_wavevectors": 2, "frequency_cm-1": 54, "speed_km_per_s": 6.4, "lifetime_ps": 5.3, "percent_of_heat": 2.1}, {"branch": 3, "at": "q = (0, 1/9, 0)", "equivalent_wavevectors": 2, "frequency_cm-1": 45, "speed_km_per_s": 6.5, "lifetime_ps": 4.5, "percent_of_heat": 1.6}, {"branch": 2, "at": "q = (1/5, 0, 0)", "equivalent_wavevectors": 2, "frequency_cm-1": 29, "speed_km_per_s": 3.4, "lifetime_ps": 13, "percent_of_heat": 1.5}, {"branch": 1, "at": "q = (1/5, 1/9, −1/9)", "equivalent_wavevectors": 4, "frequency_cm-1": 35, "speed_km_per_s": 3.4, "lifetime_ps": 8.2, "percent_of_heat": 1.4}, {"branch": 1, "at": "q = (0, 1/9, 1/9)", "equivalent_wavevectors": 4, "frequency_cm-1": 35, "speed_km_per_s": 3.4, "lifetime_ps": 7.1, "percent_of_heat": 1.3}, {"branch": 2, "at": "q = (0, 0, 1/9)", "equivalent_wavevectors": 2, "frequency_cm-1": 30, "speed_km_per_s": 3.7, "lifetime_ps": 8.2, "percent_of_heat": 1.1}, {"branch": 2, "at": "q = (1/5, 0, −1/9)", "equivalent_wavevectors": 2, "frequency_cm-1": 29, "speed_km_per_s": 3.8, "lifetime_ps": 7.6, "percent_of_heat": 1.0}], "heat_capacity_weighted_anharmonic_linewidth_percent_of_frequency": 6.8, "cubic_forces_at_classical_thermal_displacements_percent_of_harmonic": 20, "four_phonon_percent_of_heat_carrying_phonons_scattering": 25, "tunnelling_percent_of_conductivity": 25}, "ground_state": {"method": "r²SCAN", "program": "dft", "energy_above_hull_meV_per_atom": 0, "magnetic_order": "ferromagnetic"}, "notes_on_the_results": {"notes": ["The direction of the lowest principal value lies 3° from the normal to b and c.", "The conductivity would be 30% higher without four-phonon scattering, and 2% lower in the relaxation-time approximation.", "Our own correction for the longest sound waves, which phono3py's mesh samples poorly, gives 7% of the conductivity.", "The grains' walls are taken to scatter every phonon. The conductivity in grains includes 0.59 W/(m K) of tunnelling, which was calculated again with the walls' scattering added to the modes' widths. The values by axis within one grain include tunnelling.", "Tunnelling isn't calculated again for the mean values without four-phonon scattering and with one isotope of each element, but is held at 0.59 W/(m K).", "By the fitted force constants, the lowest optical mode at Γ is 37 cm⁻¹, with 100% of its kinetic energy on O (95% on O2); and the lowest mode of the waves that double the cell, at the zone-boundary point q = (1, 0, 0), is 39 cm⁻¹, with 75% of its kinetic energy on O (75% on O2) and 25% on Sr. Under 40 cm⁻¹ the fit can be off by tens of cm⁻¹, and can hide a weak instability. A mode can be low because its atoms are heavy, so these shares needn't show which atom is held most loosely. But a separate calculation by frozen waves gave 26 cm⁻¹ for the lowest mode of the waves that double the cell. So at least one of the two calculations is off there, and the conductivity may be too.", "At 600 K its phonons are strongly damped. Heat then also shifts their frequencies, which is left out, and can change the value by a third or more.", "A separate calculation of its harmonic spectrum, by frozen waves, found no imaginary mode at its own wavevectors.", "The remaining notes are on the crystal's structure and ground state.", "The crystal's relaxation began in space group P-1 with 10 atoms in the primitive cell, and ended within 0.03 Å of the higher symmetry of space group C2/m.", "The moments vanish in a run with spin–orbit coupling, so the magnetic order that is given may exist only without it."]}, "run_times": {"this_property": ["Drawing of randomly displaced supercells: 1 s on 4 vCPUs (AMD EPYC).", "r²SCAN single point, 146 runs (spin-polarised): from 22 s (30 atoms, 50 k-points) to 97 s (50 atoms, 80 k-points) on 16 vCPUs (AMD EPYC), summing to 1.7 h.", "phono3py and FourPhonon, phonon Boltzmann transport with three-phonon scattering and randomly sampled four-phonon processes, after a fit of force constants to given forces (10 atoms, 810 three-phonon q-points): 4.8 min on 16 vCPUs (AMD EPYC).", "Together these used 29 vCPU-hours."]}}